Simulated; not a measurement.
{"formula": "SrMg5Sb4", "space_group": "P-3m1", "property": "Bader charges", "method": {"name": "r²SCAN+rVV10, with Bader's analysis of the density", "program": "our DFT code", "known_error": "In our tests on over 100 crystals, our DFT code's and VASP's mean charges of an element differed by 0.01 e in the median, and by about 0.3 e at most, in perchlorates, where our DFT code's match a calculation with all the electrons."}, "notes": ["Sites are numbered by element in the order of the structure's list, and are given only where an element's atoms differ by 0.05 e or more.", "A Bader charge is not an oxidation state: in a salt it's usually smaller, and in an alloy it also counts how the atoms share the space.", "Our own script averages the atoms' charges, and gives any maximum of the density on a bond between two like atoms of a non-metal or metalloid to those atoms.", "The values leave out spin–orbit coupling.", "The remaining notes are on the crystal's structure and ground state.", "Without spin–orbit coupling, a narrow gap in r²SCAN+rVV10 of a compound of Sb, Te, Hg or Tl can be too wide as well as too narrow.", "With spin–orbit coupling a gap in r²SCAN+rVV10 is usually too narrow, so it needn't be nearer the real one than the gap without."], "values": {"mean_charges_e": {"Sr": 1.43, "Mg": 1.57, "Sb": -2.32}, "charges_of_unlike_sites_e": {"Sb1": -2.36, "Sb2": -2.28}, "mean_basin_volumes_Å3": {"Sr": 20.7, "Mg": 7.6, "Sb": 55.2}}, "structure": {"cell": {"a": 4.63, "c": 15.051}, "sites": [["Sr", "1a", 0, 0, 0], ["Mg", "1b", 0, 0, 0.5], ["Mg", "2d", "1/3", "2/3", 0.1972], ["Mg", "2d", "1/3", "2/3", 0.6722], ["Sb", "2d", "1/3", "2/3", 0.3914], ["Sb", "2d", "1/3", "2/3", 0.8648]], "relaxed_in": "r²SCAN+rVV10", "starting_structure": "a calculated one, made by putting other elements into a structure from the Materials Project or the Crystallography Open Database and relaxing it with the learned potential PET-OMat"}, "ground_state": {"method": "r²SCAN+rVV10", "program": "our DFT code", "energy_above_hull_meV_per_atom": 8, "magnetic_order": "none"}, "run_times": {"this_property": ["Our DFT code, r²SCAN+rVV10 single point with Bader charges (10 atoms, 192 k-points): 23 s on 4 vCPUs (AMD EPYC)."]}}